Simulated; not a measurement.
{"formula": "PrRu4P12", "space_group": "Im-3", "property": "relaxed structure and ground state", "method": {"name": "RPBE", "program": "our DFT code", "in_general": "The crystal is relaxed with density functional theory in our DFT code, a plane-wave PAW code, using RPBE, a GGA functional, with spin. DFT starts from a learned potential's guess (PET-MAD or PET-OMat) where that lies near the starting structure, and from the starting structure too where the guess goes far. A few collinear magnetic orders are tried wherever a moment survives, and the relaxation keeps the starting symmetry unless such an order lowers it. All this is at 0 K, for perfectly ordered crystals, without zero-point energy, spin–orbit coupling, a Hubbard U or long-range dispersion forces.", "caveats": ["Holding 4f in the core can leave false steps in formation energy against La and Lu, which keep it in the valence. We haven't measured them in RPBE. A frozen 4f shell overstates the lanthanides' contraction. In our r²SCAN tests against measured cells, insulators' volumes were typically 2% too large with Pr or Nd and 1 to 2% too small with Dy to Tm, against 0.5% too large with Y, La or Lu.", "Our PAW files hold the 4f electrons of Pr in the core, as those of a trivalent ion, so its 4f moments and levels are left out unless a method treats that shell by name."]}, "notes": ["Pr is calculated as trivalent, with its 4f electrons held in the core, so their moment and levels are left out. Its PAW file is pslibrary's, regenerated by Quantum ESPRESSO 7.5's atomic code with an added f projector that was set by agreement with VASP.", "Holding 4f in the core can leave false steps in formation energy against La and Lu, which keep it in the valence. We haven't measured them in RPBE. A frozen 4f shell overstates the lanthanides' contraction. In our r²SCAN tests against measured cells, insulators' volumes were typically 2% too large with Pr or Nd and 1 to 2% too small with Dy to Tm, against 0.5% too large with Y, La or Lu."], "structure": {"cell": {"a": 8.145}, "sites": [["Pr", "2a", 0, 0, 0], ["Ru", "8c", 0.25, 0.25, 0.25], ["P", "24g", 0, 0.1439, 0.3578]], "relaxed_in": "RPBE", "starting_structure": "a calculated one from the Materials Project", "before_relaxation": {"space_group": "Im-3", "cell": {"a": 8.072}, "sites": [["Pr", "2a", 0, 0, 0], ["Ru", "8c", 0.25, 0.25, 0.25], ["P", "24g", 0, 0.1434, 0.3584]]}}, "values": {"volume_Å3_per_atom": 15.89, "density_g_per_cm3": 5.64, "formation_energy_eV_per_atom": -0.618, "band_gap_eV": 0.0, "magnetic_order_without_4f_moments": "none"}, "notes_on_the_results": {"notes": ["Relaxed PrRu₄P₁₂: space group Im-3, 17 atoms in the primitive cell, 15.89 Å³ per atom, 5.64 g/cm³", "Neighbours: Pr has 12 P at 3.14 Å and 8 Ru at 3.53 Å. Ru has 6 P at 2.38 Å and 2 Pr at 3.53 Å [RuP₆ octahedron, angles 82 to 98°]. P has 2 P at 2.32 and 2.34 Å, 2 Ru at 2.38 Å and 1 Pr at 3.14 Å.", "Formation energy: −0.618 eV per atom, from double hcp Pr (space group P6_3/mmc), hcp Ru (space group P6_3/mmc) and black P (space group Cmce; measured enthalpies usually start from red P or else from white P, which lies higher).", "Magnetism: no moments survive from a start with parallel spins. Pr's 4f moment is left out, since its 4f electrons are held in the core.", "Band gap (RPBE): none, so it is a metal. The density of states at the Fermi level, averaged over about 0.1 eV, is 0.27 per eV per atom."]}, "run_times": {"this_calculation": ["The learned potential PET-OMat, first guess at the structure, which DFT may not use (17 atoms): 8 s on 4 vCPUs (AMD EPYC).", "Our DFT code, RPBE single point, 4 runs (17 atoms): from 4 s (5×5×5 k-mesh, light settings) to 12 s (7×7×7 k-mesh) on 4 vCPUs (AMD EPYC), summing to 29 s.", "Our DFT code, RPBE relaxation (17 atoms, 6×6×6 k-mesh, 5 steps): 12 s on 16 vCPUs (AMD EPYC).", "Our DFT code, RPBE single point with band energies (17 atoms, 6×6×6 k-mesh, bands at 57 k-points): 14 s on 4 vCPUs (AMD EPYC).", "Together these used 6.6 vCPU-minutes."]}}